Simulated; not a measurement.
{"formula": "NbPd2Al3", "space_group": "P4/mmm", "property": "Bader charges", "method": {"name": "r²SCAN, with Bader's analysis of the density", "program": "our DFT code", "known_error": "In our tests on over 100 crystals, our DFT code's and VASP's mean charges of an element differed by 0.01 e in the median, and by about 0.3 e at most, in perchlorates, where our DFT code's match a calculation with all the electrons."}, "notes": ["Sites are numbered by element in the order of the structure's list, and are given only where an element's atoms differ by 0.05 e or more.", "A Bader charge is not an oxidation state: in a salt it's usually smaller, and in an alloy it also counts how the atoms share the space.", "Our own script averages the atoms' charges, and gives any maximum of the density on a bond between two like atoms of a non-metal or metalloid to those atoms.", "Electrons between the atoms, as in an electride, count as an atom's unless the density has a maximum there."], "structure": {"cell": {"a": 2.955, "c": 10.311}, "sites": [["Nb", "1a", 0, 0, 0], ["Pd", "2g", 0, 0, 0.343], ["Al", "1d", 0.5, 0.5, 0.5], ["Al", "2h", 0.5, 0.5, 0.1904]], "relaxed_in": "r²SCAN", "starting_structure": "a calculated one from the Alexandria database"}, "values": {"mean_charges_e": {"Nb": 0.05, "Pd": -1.87, "Al": 1.23}, "charges_of_unlike_sites_e": {"Al1": 1.82, "Al2": 0.94}, "mean_basin_volumes_Å3": {"Nb": 18.8, "Pd": 21.8, "Al": 9.2}}, "ground_state": {"method": "r²SCAN", "program": "our DFT code", "energy_above_hull_meV_per_atom": 62, "magnetic_order": "none"}, "run_times": {"this_property": ["Our DFT code, r²SCAN single point with Bader charges (6 atoms, 972 k-points): 18 s on 4 vCPUs (AMD EPYC)."]}}